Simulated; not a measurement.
{"formula": "MgNiRhIn", "space_group": "F-43m", "property": "relaxed structure and formation energy", "method": {"name": "r²SCAN", "program": "dft", "known_error": "On magnetic metals in our tests, it missed measured formation enthalpies by 0.08 eV per atom and volumes by 2% on average. Its competing phases and elements may have used any of our builds. Put on one zero, their energies agreed within 0.13 meV per atom in nine of ten, but about one magnetic run in fifty ended in another state."}, "notes": ["A learned potential took the relaxation's first steps, and DFT finished it. No distortion of lower symmetry was looked for, except any that an order of spins or orbitals brings, so the crystal may be unstable against one.", "The hull is built from a list of measured and predicted phases of these elements, in the same method. Most of those were relaxed by a learned potential and then loosely by DFT, which in a few left the potential's cell as it was.", "In our tests the cohesive energies of 22 transition metals missed by 0.4 eV per atom on average, and a compound carries its elements' errors in proportion.", "The states at the Fermi level are averaged over about 0.1 eV.", "The formation energy is relative to hcp Mg, ferromagnetic fcc Ni, fcc Rh and tetragonal In.", "Our list of phases has no other structure of this formula, so none was compared."], "caution": "Some of these results are doubtful; see the notes after them.", "structure": {"cell": {"a": 6.22}, "sites": [["Mg", "4a", 0, 0, 0], ["Ni", "4c", 0.25, 0.25, 0.25], ["Rh", "4d", 0.75, 0.75, 0.75], ["In", "4b", 0.5, 0.5, 0.5]], "relaxed_in": "r²SCAN", "before_relaxation": {"source": "a calculated one from the Open Quantum Materials Database", "space_group": "F-43m", "cell": {"a": 6.28}, "sites": [["Mg", "4a", 0, 0, 0], ["Ni", "4c", 0.25, 0.25, 0.25], ["Rh", "4d", 0.75, 0.75, 0.75], ["In", "4b", 0.5, 0.5, 0.5]]}}, "values": {"formation_energy_eV_per_atom": -0.384, "energy_above_hull_meV_per_atom": 23, "cohesive_energy_eV_per_atom": 3.94, "band_gap_eV": 0.0, "states_at_fermi_level_per_eV_per_atom": 0.44, "unenhanced_sommerfeld_coefficient_mJ_per_K2_per_mol_of_atoms": 1.04, "density_g_per_cm3": 8.3, "volume_Å3_per_atom": 15.04, "magnetic_order": "ferromagnetic", "kind_of_order_is_decided_in_this_method": false, "net_moment_μB_per_formula_unit": 0.26, "dimensions_of_bonding": 3, "is_polar": false, "nearest_neighbours_Å": {"Mg–Ni": 2.69, "Mg–Rh": 2.69, "Ni–In": 2.69}, "neighbours": {"Mg": "4 Ni at 2.69 Å, 4 Rh at 2.69 Å and 6 In at 3.11 Å", "Ni": "4 In at 2.69 Å, 4 Mg at 2.69 Å and 6 Rh at 3.11 Å", "Rh": "4 Mg at 2.69 Å, 4 In at 2.69 Å and 6 Ni at 3.11 Å", "In": "4 Ni at 2.69 Å, 4 Rh at 2.69 Å and 6 Mg at 3.11 Å"}, "lowest_mixture_of_other_formulas": [{"formula": "MgRh2In", "space_group": "Fm-3m", "share_of_atoms": 0.333, "formation_energy_eV_per_atom": -0.602, "structure_is_from": "the Materials Project"}, {"formula": "MgNi2", "space_group": "P6_3/mmc", "share_of_atoms": 0.25, "formation_energy_eV_per_atom": -0.167, "structure_is_from": "the Materials Project"}, {"formula": "MgRhIn", "space_group": "P4_2/mmc", "share_of_atoms": 0.25, "formation_energy_eV_per_atom": -0.513, "structure_is_from": "Alexandria"}, {"formula": "NiIn", "space_group": "P6/mmm", "share_of_atoms": 0.167, "formation_energy_eV_per_atom": -0.222, "structure_is_from": "the Materials Project"}], "energy_above_that_mixture_meV_per_atom": 23}, "notes_on_the_results": {"notes": ["The magnetic order is undecided, since the lowest states are too close to rank with confidence. DFT often gives a metal weak moments that the real one lacks, so this one's may not be real."]}, "run_times": {"relaxation_and_ground_state": ["The learned potential PET-OMat, first guess at the structure, which DFT may not use (4 atoms): 8 s on 4 vCPUs (AMD EPYC).", "r²SCAN single point, 5 runs: from 4 s (4 atoms, 8×8×8 k-mesh, light settings) to 24 s (8 atoms, 256 k-points, spin-polarised, light settings) on 4 vCPUs (AMD EPYC), summing to 58 s.", "r²SCAN single point, 2 runs (8 atoms, 2,048 k-points, spin-polarised): 34 to 38 s each on 16 vCPUs (AMD EPYC).", "r²SCAN relaxation (4 atoms, 9×9×9 k-mesh, spin-polarised, 4 steps): 13 s on 4 vCPUs (AMD EPYC).", "r²SCAN relaxation, 2 runs (4 atoms, spin-polarised, 4 steps): 11 s (15×15×15 k-mesh) and 13 s (16×16×16 k-mesh) on 16 vCPUs (AMD EPYC).", "r²SCAN single point with band energies (4 atoms, 16×16×16 k-mesh, bands at 132 k-points, spin-polarised): 30 s on 4 vCPUs (AMD EPYC).", "Together these used 33 vCPU-minutes."]}}